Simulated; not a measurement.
{"formula": "RbCaNbS4", "space_group": "P2_1/m", "property": "band gap", "method": {"name": "HSE06, without phonons or spin–orbit coupling, but for the values that name the coupling", "program": "dft", "known_error": "In our tests on 150 semiconductors to which it gave 1 to 4 eV, HSE06 missed the measured gap by 0.3 eV on average, and was up to about 1 eV too narrow in ionic ones."}, "notes": ["HSE06's band edges were sought on its k-mesh, at points where the ground state's bands lie at or near their edges, and where its own levels pointed to a narrower gap. So a place that symmetry doesn't fix is usually taken from those bands, and is only rough.", "Coordinates of k are in the reciprocal axes of the conventional cell."], "values": {"band_gap_eV": 2.96, "gap_type": "indirect", "valence_top_at": "near k = (0.41, 0, 0.13)", "conduction_bottom_at": "Γ", "least_direct_gap_eV": 3.03, "least_direct_gap_at": "Γ", "band_gap_with_spin_orbit_eV": 2.96}, "structure": {"cell": {"a": 6.73, "b": 6.843, "c": 8.955, "beta": 108.02}, "sites": [["Rb", "2e", 0.2375, 0.25, 0.4393], ["Ca", "2e", 0.2763, 0.25, 0.9501], ["Nb", "2e", 0.7237, 0.25, 0.8265], ["S", "2e", 0.9235, 0.25, 0.6632], ["S", "2e", 0.9321, 0.25, 0.0772], ["S", "4f", 0.5022, 0.0073, 0.2129]], "relaxed_in": "r²SCAN+rVV10", "starting_structure": "a calculated one from the Alexandria database"}, "ground_state": {"method": "r²SCAN+rVV10", "program": "dft", "energy_above_hull_meV_per_atom": 41, "band_gap_eV": 2.34, "magnetic_order": "none"}, "notes_on_the_results": {"notes": ["Spin–orbit coupling doesn't change the gap in r²SCAN on this structure, and so is taken not to change HSE06's."]}, "run_times": {"this_property": ["HSE06 single point with band energies (14 atoms, 24 k-points, bands at 6 k-points): 23 s on 16 vCPUs (Intel Xeon).", "r²SCAN single point, 2 runs (14 atoms): 21 s (96 k-points) and 22 s (24 k-points) on 4 vCPUs (Intel Xeon).", "r²SCAN single point with band energies, 2 runs (14 atoms, 24 k-points): 10 s (bands at 35 k-points) and 15 s (bands at 84 k-points) on 16 vCPUs (Intel Xeon).", "r²SCAN single point with band energies (14 atoms, 24 k-points, bands at 10 k-points): 11 s on 4 vCPUs (Intel Xeon).", "r²SCAN+SOC single point with band energies (14 atoms, 24 k-points, with a search for the band edges over many further k-points): 9 s on 16 vCPUs (Intel Xeon).", "Together these used 19 vCPU-minutes.", "Of these, the runs added for a study of the band edges with spin–orbit coupling (methods run: r²SCAN, r²SCAN+SOC) used 13 vCPU-minutes.", "A calculation may also rest on runs that weren't added for it."]}}